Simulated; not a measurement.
{"formula": "Y4N2Te3", "space_group": "Pnna", "property": "refractive index and optical absorption", "method": {"name": "r²SCAN+rVV10 by independent particles, moved to HSE06's gap, without excitons, local fields, phonons or spin–orbit coupling", "program": "our DFT code", "known_error": "In our tests on 54 crystals with direct gaps over 1.2 eV, it missed the refractive index measured below the gap by 3% on average, while Abbe numbers were about a quarter too high, and absorption near the edge was often only half the measured."}, "notes": ["If p, d or f levels of Te form a band edge, spin–orbit coupling mixes them, which can brighten a weak or forbidden transition, though not one that parity forbids, and can shrink the spread between polarisations.", "The onsets share the error of HSE06's gap. In our tests on 150 semiconductors to which it gave 1 to 4 eV, HSE06 missed the measured gap by 0.3 eV on average, and was up to about 1 eV too narrow in ionic ones.", "Coordinates of k are in the reciprocal axes of the conventional cell.", "The remaining notes are on the crystal's structure and ground state.", "The gap in r²SCAN+rVV10 is typically 20 to 30% too narrow, by our tests."], "caution": "Some of these results are doubtful; see the notes after them.", "values": {"refractive_index_at_long_wavelengths": 2.72, "electronic_permittivity": 7.38, "refractive_index_at_589_nm": 3.0, "refractive_index_at_589_nm_by_polarisation": {"along a": 2.85, "along b": 3.09, "along c": 3.07}, "birefringence_at_long_wavelengths": 0.152, "birefringence_at_589_nm": 0.244, "abbe_number": null, "onset_of_direct_absorption_at_1_per_μm_eV": 2.58, "onset_above_band_gap_eV": 0.35, "onset_of_direct_absorption_at_10_per_μm_eV": 3.0, "direct_absorption_at_589_nm_per_μm": 0, "efficiency_of_an_ideal_solar_cell_0.5_μm_thick_by_direct_absorption_percent": 11.0}, "structure": {"cell": {"a": 7.246, "b": 11.605, "c": 11.001}, "sites": [["Y", "8e", 0.0238, 0.091, 0.1773], ["Y", "8e", 0.1648, 0.6531, 0.1182], ["N", "4c", 0.25, 0, 0.2746], ["N", "4d", 0.1556, 0.25, 0.25], ["Te", "4c", 0.25, 0, 0.6087], ["Te", "8e", 0.13, 0.1614, 0.9178]], "relaxed_in": "r²SCAN+rVV10", "starting_structure": "a guess, made by putting other elements into another crystal's structure, and relaxing or resizing it with learned potentials"}, "ground_state": {"method": "r²SCAN+rVV10", "program": "our DFT code", "energy_above_hull_meV_per_atom": 1, "magnetic_order": "none"}, "notes_on_the_results": {"notes": ["Every transition is moved up by 0.38 eV, which makes the least direct gap 2.33 eV, as in HSE06. The band gap in HSE06 is 2.23 eV, and without phonons nothing is absorbed between the two.", "The transition across r²SCAN+rVV10's least direct gap, at a point near k = (0.2, 0, 0), is weak: its Kane energy 2|p|²/m is 0.13 eV, as a mean over polarisations (0.00 along a, 0.00 along b and 0.40 along c). The first transition at that point whose mean Kane energy is 1 eV or more lies 0.88 eV higher.", "Some polarisation reaches 1 per μm at 2.43 eV, and at 2.69 eV all of them do, a spread of 0.26 eV. By axis, it is first reached at 2.69 eV along a, 2.58 eV along b and 2.43 eV along c.", "Up to 9 eV, the mean ε₂, smoothed by 0.1 eV, has a peak of 11 at 4.4 eV.", "The mean index rises by 0.3414 from 656 to 486 nm, for an Abbe number of 5.9, which doesn't count, since the crystal absorbs at or near those wavelengths.", "Sunlight (AM1.5G) offers 10.1 mA/cm² above the band gap of 2.23 eV, of which a film 500 nm thick on a mirror, with no reflection at its front, absorbs 6.2 by direct transitions. With only the radiative loss of a perfect absorber with that gap, a film's efficiency would be 11.0%.", "Spin–orbit coupling, which is left out, narrows the least direct gap by 0.09 eV, and may move the onsets by as much.", "The remaining notes are on the crystal's structure and ground state.", "Only estimates put some other structures of this formula higher, so one may still be lower. They rest on stored DFT results in our DFT code's r²SCAN and VASP's r²SCAN+rVV10, shifted by a fit to the scale of our DFT code's r²SCAN+rVV10. Only the shift depends on structures that a learned potential relaxed."]}, "run_times": {"this_property": ["Our DFT code, HSE06 single point with band energies (36 atoms, 8 k-points, bands at 6 k-points): 49 s on 32 vCPUs (Intel Xeon).", "Our DFT code, r²SCAN+rVV10 single point with independent-particle optics (36 atoms, 24 k-points, 451 bands, k·p interpolation between the k-points): 3.0 min on 16 vCPUs (Intel Xeon).", "Our DFT code, r²SCAN+rVV10 single point with independent-particle optics (36 atoms, 24 k-points, 1 k-point for the optics, 143 empty bands): 64 s on 16 vCPUs (Intel Xeon).", "Together these used 92 vCPU-minutes."]}}